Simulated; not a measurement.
{"formula": "AgScHfS4", "space_group": "Imma", "property": "infrared spectrum", "method": {"name": "r²SCAN, from the harmonic vibrations at Γ and the Born charges", "program": "dft", "known_error": "In our tests of r²SCAN on 200 measured infrared and Raman lines of 41 crystals, half of the frequencies were within 1.6% and nine in ten within 7%, soft ones worst, but no intensity was compared with a measurement."}, "notes": ["By symmetry, the optical modes are 5Ag + 2B1g + 4B2g + 4B3g, seen in Raman spectra alone; 8B1u + 6B2u + 6B3u, seen in infrared spectra alone; and 4Au, seen in neither.", "Only a few kinds of bond are examined in naming a mode's motion, so it may also stretch others.", "The lines are at their harmonic, transverse frequencies. Stability away from Γ wasn't calculated. Intensities are areas, averaged over directions and for a mole of the formula as it's written. A relative one has the largest as 100, and is null where symmetry forbids the line. Brackets give the direction of the field that is absorbed. Only the main shares of the kinetic energy are given.", "The values leave out spin–orbit coupling.", "The remaining notes are on the crystal's structure and ground state.", "r²SCAN puts Cu's and Ag's filled d levels too high, so such a compound's gap is typically 0.6 to 1.1 eV too narrow, and can close."], "caution": "Some of these results are doubtful; see the notes after them.", "structure": {"cell": {"a": 7.532, "b": 7.59, "c": 10.718}, "sites": [["Ag", "4e", 0, 0.25, 0.6216], ["Sc", "4a", 0, 0, 0], ["Hf", "4c", 0.25, 0.25, 0.25], ["S", "8h", 0, 0.021, 0.2432], ["S", "8i", 0.2313, 0.25, 0.0139]], "relaxed_in": "r²SCAN", "starting_structure": "a calculated one from the Alexandria database"}, "values": {"infrared_active_lines": 20, "strongest_line_cm-1": 210, "its_intensity_km_per_mol": 813, "total_intensity_km_per_mol": 4052, "highest_polar_longitudinal_frequency_cm-1": 365, "lines": [{"frequency_cm-1": 55, "symmetry": "Au", "relative_intensity": null, "raman_active": false, "kinetic_energy": "Hf 86%"}, {"frequency_cm-1": 59, "symmetry": "B3u (∥ a)", "relative_intensity": 0, "raman_active": false, "kinetic_energy": "Hf 69%, S 16%"}, {"frequency_cm-1": 68, "symmetry": "B3u (∥ a)", "relative_intensity": 4, "raman_active": false, "kinetic_energy": "Ag 48%, Hf 47%"}, {"frequency_cm-1": 75, "symmetry": "B2u (∥ b)", "relative_intensity": 0, "raman_active": false, "kinetic_energy": "Ag 29%, Hf 25%, Sc 25%"}, {"frequency_cm-1": 76, "symmetry": "B1u (∥ c)", "relative_intensity": 0, "raman_active": false, "kinetic_energy": "Ag 60%, Hf 26%"}, {"frequency_cm-1": 78, "symmetry": "B3g", "relative_intensity": null, "raman_active": true, "kinetic_energy": "Ag 97%"}, {"frequency_cm-1": 81, "symmetry": "B2u (∥ b)", "relative_intensity": 1, "raman_active": false, "kinetic_energy": "Ag 38%, S 31%, Sc 30%"}, {"frequency_cm-1": 81, "symmetry": "Ag", "relative_intensity": null, "raman_active": true, "kinetic_energy": "Ag 97%"}, {"frequency_cm-1": 83, "symmetry": "B2g", "relative_intensity": null, "raman_active": true, "kinetic_energy": "Ag 96%"}, {"frequency_cm-1": 106, "symmetry": "B1u (∥ c)", "relative_intensity": 1, "raman_active": false, "kinetic_energy": "Hf 61%, Sc 27%"}, {"frequency_cm-1": 116, "symmetry": "Au", "relative_intensity": null, "raman_active": false, "kinetic_energy": "Sc 52%, S 37%"}, {"frequency_cm-1": 145, "symmetry": "B3u (∥ a)", "relative_intensity": 81, "raman_active": false, "kinetic_energy": "S 48%, Hf 26%, Ag 19%", "motion": "stretches Hf–S"}, {"frequency_cm-1": 154, "symmetry": "B1u (∥ c)", "relative_intensity": 50, "raman_active": false, "kinetic_energy": "Hf 46%, S 30%"}, {"frequency_cm-1": 184, "symmetry": "B2u (∥ b)", "relative_intensity": 1, "raman_active": false, "kinetic_energy": "S 48%, Hf 23%, Sc 21%"}, {"frequency_cm-1": 197, "symmetry": "B3u (∥ a)", "relative_intensity": 17, "raman_active": false, "kinetic_energy": "S 81%", "motion": "stretches Hf–S"}, {"frequency_cm-1": 202, "symmetry": "B3g", "relative_intensity": null, "raman_active": true, "kinetic_energy": "S 100%"}, {"frequency_cm-1": 209, "symmetry": "B1g", "relative_intensity": null, "raman_active": true, "kinetic_energy": "S 100%"}, {"frequency_cm-1": 210, "symmetry": "B2u (∥ b)", "relative_intensity": 100, "raman_active": false, "kinetic_energy": "Sc 55%, S 43%"}, {"frequency_cm-1": 214, "symmetry": "B1u (∥ c)", "relative_intensity": 54, "raman_active": false, "kinetic_energy": "S 61%, Sc 27%"}, {"frequency_cm-1": 222, "symmetry": "Au", "relative_intensity": null, "raman_active": false, "kinetic_energy": "S 66%, Sc 32%", "motion": "stretches Hf–S"}, {"frequency_cm-1": 227, "symmetry": "B2g", "relative_intensity": null, "raman_active": true, "kinetic_energy": "S 99%", "motion": "stretches Hf–S"}, {"frequency_cm-1": 228, "symmetry": "Ag", "relative_intensity": null, "raman_active": true, "kinetic_energy": "S 99%"}, {"frequency_cm-1": 234, "symmetry": "B2u (∥ b)", "relative_intensity": 43, "raman_active": false, "kinetic_energy": "S 56%, Sc 43%"}, {"frequency_cm-1": 235, "symmetry": "B3u (∥ a)", "relative_intensity": 41, "raman_active": false, "kinetic_energy": "S 58%, Sc 39%"}, {"frequency_cm-1": 245, "symmetry": "B1g", "relative_intensity": null, "raman_active": true, "kinetic_energy": "S 100%", "motion": "stretches Hf–S"}, {"frequency_cm-1": 253, "symmetry": "B1u (∥ c)", "relative_intensity": 43, "raman_active": false, "kinetic_energy": "Sc 70%, S 21%"}, {"frequency_cm-1": 261, "symmetry": "Au", "relative_intensity": null, "raman_active": false, "kinetic_energy": "S 87%"}, {"frequency_cm-1": 261, "symmetry": "B1u (∥ c)", "relative_intensity": 3, "raman_active": false, "kinetic_energy": "S 89%", "motion": "stretches Hf–S"}, {"frequency_cm-1": 270, "symmetry": "B3g", "relative_intensity": null, "raman_active": true, "kinetic_energy": "S 100%"}, {"frequency_cm-1": 281, "symmetry": "B2g", "relative_intensity": null, "raman_active": true, "kinetic_energy": "S 98%"}, {"frequency_cm-1": 284, "symmetry": "Ag", "relative_intensity": null, "raman_active": true, "kinetic_energy": "S 99%", "motion": "stretches Hf–S"}, {"frequency_cm-1": 310, "symmetry": "B3g", "relative_intensity": null, "raman_active": true, "kinetic_energy": "S 98%", "motion": "stretches Ag–S"}, {"frequency_cm-1": 315, "symmetry": "B2u (∥ b)", "relative_intensity": 13, "raman_active": false, "kinetic_energy": "S 73%, Sc 17%", "motion": "stretches Ag–S and Hf–S"}, {"frequency_cm-1": 320, "symmetry": "Ag", "relative_intensity": null, "raman_active": true, "kinetic_energy": "S 98%", "motion": "stretches Ag–S"}, {"frequency_cm-1": 328, "symmetry": "B1u (∥ c)", "relative_intensity": 15, "raman_active": false, "kinetic_energy": "S 71%, Sc 23%", "motion": "stretches Ag–S and Hf–S"}, {"frequency_cm-1": 338, "symmetry": "B3u (∥ a)", "relative_intensity": 29, "raman_active": false, "kinetic_energy": "S 64%, Sc 30%", "motion": "stretches Ag–S"}, {"frequency_cm-1": 339, "symmetry": "B2g", "relative_intensity": null, "raman_active": true, "kinetic_energy": "S 99%", "motion": "stretches Hf–S"}, {"frequency_cm-1": 360, "symmetry": "B1u (∥ c)", "relative_intensity": 0, "raman_active": false, "kinetic_energy": "S 80%, Sc 16%", "motion": "stretches Ag–S and Hf–S"}, {"frequency_cm-1": 367, "symmetry": "Ag", "relative_intensity": null, "raman_active": true, "kinetic_energy": "S 100%", "motion": "stretches Ag–S and Hf–S"}]}, "ground_state": {"method": "r²SCAN", "program": "dft", "energy_above_hull_meV_per_atom": 0, "magnetic_order": "none"}, "notes_on_the_results": {"notes": ["The second strongest line, at 145 cm⁻¹, is 81% as strong as the strongest, so a small error could make them change places.", "The Born charges, as means over directions and each element's atoms, are 1.05 for Ag, 3.77 for Sc, 5.33 for Hf and −2.54 for S. A line's dipole needn't follow from the mean Born charges, since their principal values run from 2.43 to 5.79 for Sc, from 3.88 to 7.38 for Hf and from −3.26 to −1.89 for S."]}, "run_times": {"this_property": ["r²SCAN DFPT Γ-point phonons, permittivity and Born charges with their ground state (14 atoms, 72 k-points, 6×6×6 k-mesh for the density and further k-points of its own for the field's response): 2.2 min on 16 vCPUs (AMD EPYC)."]}}